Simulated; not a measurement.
{"formula": "Ba5(AsO4)3Cl", "space_group": "P6_3/m", "property": "relaxed structure and formation energy", "method": {"name": "r²SCAN", "program": "dft", "known_error": "On oxides and halides in our tests, it missed measured formation enthalpies by 0.07 eV per atom and volumes by 1% on average. Its competing phases and elements may have used any of our builds. Put on one zero, their energies agreed within 0.13 meV per atom in nine of ten, but about one magnetic run in fifty ended in another state."}, "notes": ["The hull is built from a list of measured and predicted phases of these elements, in the same method. Most of those were relaxed by a learned potential and then loosely by DFT, which in a few left the potential's cell as it was.", "A label such as Ba1 counts that element's sites, in the structure's order.", "The formation energy is relative to bcc Ba, black As (not its usual form), O₂ molecules and Cl₂ molecules.", "Our list of phases has no other structure of this formula, so none was compared.", "The gap in r²SCAN is typically 20 to 30% too narrow, by our tests."], "values": {"formation_energy_eV_per_atom": -2.568, "energy_above_hull_meV_per_atom": 0, "cohesive_energy_eV_per_atom": 5.15, "band_gap_eV": 5.06, "gap_is_direct": true, "least_direct_gap_eV": 5.06, "density_g_per_cm3": 5.02, "volume_Å3_per_atom": 17.93, "magnetic_order": "none", "dimensions_of_bonding": 3, "is_polar": false, "nearest_neighbours_Å": {"As–O": 1.69, "Ba–O": 2.61, "Ba–Cl": 3.29}, "neighbours": {"Ba1": "9 O (3 at 2.75, 3 at 2.77 and 3 at 3.04 Å)", "Ba2": "6 O at 2.61 to 3.03 Å and 2 Cl at 3.29 Å", "As": "4 O (3 at 1.69 and 1 at 1.70 Å) [AsO₄ tetrahedron]", "O1, O2 and O3": "1 As at 1.69 to 1.70 Å and 3 Ba at 2.61 to 3.04 Å", "Cl": "6 Ba at 3.29 Å"}, "shortest_distances_of_other_pairs_Å": {"Ba–As": 3.53, "Ba–Ba": 3.85}, "lowest_mixture_of_other_formulas": [{"formula": "Ba3(AsO4)2", "space_group": "R-3m", "share_of_atoms": 0.929, "formation_energy_eV_per_atom": -2.524, "structure_is_from": "the Materials Project"}, {"formula": "BaCl2", "space_group": "Fm-3m", "share_of_atoms": 0.071, "formation_energy_eV_per_atom": -2.951, "structure_is_from": "the Materials Project"}], "energy_above_that_mixture_meV_per_atom": -13}, "measured": ["Measured at 298 K: a = 10.557 Å and c = 7.739 Å (Bell et al., Acta Crystallographica E, 2008; COD 2219456). The relaxed volume is 0.8% larger. In the measured cell, the relaxed fractional coordinates put every atom within 0.21 Å of its measured place.", "Measured: volume 17.79 Å³/atom (298 K, diffraction)."], "structure": {"cell": {"a": 10.588, "c": 7.754}, "sites": [["Ba", "4f", "1/3", "2/3", 0.0017], ["Ba", "6h", 0.0113, 0.2567, 0.25], ["As", "6h", 0.407, 0.3716, 0.25], ["O", "6h", 0.148, 0.6666, 0.25], ["O", "6h", 0.53, 0.1222, 0.25], ["O", "12i", 0.0937, 0.3564, 0.5739], ["Cl", "2b", 0, 0, 0]], "relaxed_in": "r²SCAN", "before_relaxation": {"source": "a measured one from the Crystallography Open Database", "space_group": "P6_3/m", "cell": {"a": 10.557, "c": 7.739}, "sites": [["Ba", "4f", "1/3", "2/3", 0.0061], ["Ba", "6h", 0.0126, 0.2571, 0.25], ["As", "6h", 0.4047, 0.3716, 0.25], ["O", "6h", 0.148, 0.653, 0.25], ["O", "6h", 0.527, 0.118, 0.25], ["O", "12i", 0.074, 0.354, 0.568], ["Cl", "2b", 0, 0, 0]]}}, "notes_on_the_results": {"notes": ["DFT reaches this structure both by itself and after a learned potential has taken the relaxation's first steps. No distortion of lower symmetry was looked for, except any that an order of spins or orbitals brings, so the crystal may be unstable against one.", "Through its 9 O, Ba1 shares faces with 2 Ba, edges with 6 Ba and 3 As, and corners with 3 As. Through its 6 O and 2 Cl, Ba2 shares edges with 10 Ba and 1 As, and corners with 2 Ba and 4 As. Through its 4 O, As shares edges with 3 Ba, and corners with 6 Ba.", "The BaCl₂ in the mixture lies 4 meV per atom below its usual form, which is in space group Pnma (COD 1528836).", "The relaxed crystal is itself among the listed phases, one from the Materials Project, and the Materials Project or the COD lists a sample in its space group.", "No moments survive from a start with parallel spins.", "The band gap is direct, at Γ. The valence bands are as high at M, to within 0.01 eV."]}, "run_times": {"relaxation_and_ground_state": ["The learned potential PET-MAD, first guess at the structure, which DFT may not use (42 atoms): 19 s on 4 vCPUs (AMD EPYC).", "r²SCAN single point, 3 runs (42 atoms): from 13 s (80 k-points) to 17 s (3×3×3 k-mesh, spin-polarised) on 16 vCPUs (AMD EPYC), summing to 44 s.", "r²SCAN relaxation, 2 runs (42 atoms): 13 s (12 k-points, 6 steps) and 15 s (3×3×3 k-mesh, 5 steps) on 16 vCPUs (AMD EPYC).", "r²SCAN single point with band energies, 2 runs (42 atoms, 3×3×3 k-mesh): 14 s (bands at 10 k-points) and 21 s (bands at 28 k-points) on 16 vCPUs (AMD EPYC).", "Together these used 30 vCPU-minutes."]}}